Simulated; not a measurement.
{"formula": "Ca2FeRuB2", "space_group": "P-4m2", "property": "Mössbauer parameters", "of": {"nucleus": "99Ru"}, "method": {"name": "r²SCAN+rVV10", "program": "dft", "known_error": "In our tests its isomer shifts missed 11 measured ones by 0.06 mm/s on average, of a range of 1.9."}, "notes": ["The parameters are for atoms at rest. Velocities are for the γ ray of 89.4 keV. The coupling is eQVzz, for the excited level's tabulated quadrupole moment Q of +231 mb (Stone, IAEA, INDC(NDS)-0833, 2021).", "The hyperfine field rests on the calculated magnetic order, leaves out its orbital and dipolar parts, which can be as large, and isn't given as a value. In our tests on two oxides, with parallel spins, it was 0.9 and 2.9 times the measured one.", "The isomer shift is against Ru metal, from the density at the nucleus by a straight line that is fitted to the measured shifts of 11 sites. Four of those are complex ions, which we calculated in salts of our own choice. We haven't compared this nucleus's calculated couplings with measured ones.", "The gradients are those of the magnetic state, whose order, uneven filling of the orbitals or slight distortion can give a site a gradient or an asymmetry that the structure's symmetry forbids.", "The remaining notes are on the crystal's structure and ground state.", "r²SCAN puts the magnetic metals Cr, Fe and Co too low in energy beside many of their compounds, so one that has been made can seem unstable, most of all where that element is among its competing phases.", "r²SCAN+rVV10 can give a metal moments that are too large, or that the real one lacks, and can choose the wrong order."], "values": {"sites": {"Ru": {"isomer_shift_mm_per_s": 0.07, "quadrupole_coupling_mm_per_s": 0.88, "Vzz_1e21_V_per_m2": 11.4, "asymmetry": 0, "Vzz_axis": "along c", "contact_hyperfine_field_T": null}}}, "structure": {"cell": {"a": 3.715, "c": 8.16}, "sites": [["Ca", "2g", 0, 0.5, 0.3001], ["Fe", "1a", 0, 0, 0], ["Ru", "1b", 0.5, 0.5, 0], ["B", "2g", 0, 0.5, 0.8871]], "relaxed_in": "r²SCAN+rVV10", "starting_structure": "a calculated one, made by putting other elements into a structure from the Materials Project or the Crystallography Open Database and relaxing it with the learned potential PET-OMat"}, "ground_state": {"method": "r²SCAN+rVV10", "program": "dft", "energy_above_hull_meV_per_atom": 55, "magnetic_order": "ferromagnetic"}, "notes_on_the_results": {"notes": ["At Ru the calculation gives a contact hyperfine field of −16.4 T, counted as positive along the crystal's net spin moment.", "By Löwdin's projections, Ru's d orbitals hold 7.26 electrons, and dxy + dx²−y² − (dxz + dyz)/2 − dz² is −0.19, with z along the axis of Vzz. These counts move charge from anions to cations, so they compare only between sites with like neighbours, and to about 0.03 electron. A positive imbalance makes Vzz more positive, but uneven p orbitals, which aren't counted, often outweigh it."]}, "run_times": {"this_property": ["r²SCAN+rVV10 single point with electric field gradients, 2 runs (6 atoms, spin-polarised): 58 s (1,620 k-points) and 73 s (3,388 k-points) on 16 vCPUs (Intel Xeon).", "r²SCAN+rVV10 single point (6 atoms, 784 k-points, spin-polarised): 2.2 min on 4 vCPUs (Intel Xeon).", "Together these used 44 vCPU-minutes."]}}